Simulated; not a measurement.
{"formula": "Ca8Pd2Au3", "space_group": "Cmmm", "property": "relaxed structure and formation energy", "method": {"name": "r²SCAN", "program": "dft", "known_error": "On alloys and other crystals with few anions or none in our tests, it missed measured formation enthalpies by 0.05 eV per atom and volumes by 1.5% on average. Its competing phases and elements may have used any of our builds. Put on one zero, their energies agreed within 0.13 meV per atom in nine of ten, but about one magnetic run in fifty ended in another state."}, "notes": ["A learned potential took the relaxation's first steps, and DFT finished it. No distortion of lower symmetry was looked for, except any that an order of spins or orbitals brings, so the crystal may be unstable against one.", "The values with spin–orbit coupling rest on a further run, with no atom moved. All the others leave it out.", "The hull is built from a list of measured and predicted phases of these elements, in the same method. Most of those were relaxed by a learned potential and then loosely by DFT, which in a few left the potential's cell as it was.", "In our tests the cohesive energies of 22 transition metals missed by 0.4 eV per atom on average, and a compound carries its elements' errors in proportion.", "The states at the Fermi level are averaged over about 0.1 eV.", "A label such as Ca1 counts that element's sites, in the structure's order.", "The formation energy is relative to fcc Ca, fcc Pd (ferromagnetic in r²SCAN, unlike the real metal; the moments lower that metal by about 10 meV per Pd atom) and fcc Au.", "Our list of phases has no other structure of this formula, so none was compared."], "structure": {"cell": {"a": 10.09, "b": 14.15, "c": 5.051}, "sites": [["Ca", "4i", 0, 0.1274, 0], ["Ca", "4i", 0, 0.3749, 0], ["Ca", "8q", 0.2492, 0.1259, 0.5], ["Pd", "4j", 0, 0.2523, 0.5], ["Au", "2c", 0.5, 0, 0.5], ["Au", "4g", 0.2466, 0, 0]], "relaxed_in": "r²SCAN", "before_relaxation": {"source": "a calculated one from the Alexandria database", "space_group": "Cmmm", "cell": {"a": 10.18, "b": 14.274, "c": 5.074}, "sites": [["Ca", "4i", 0, 0.1276, 0], ["Ca", "4i", 0, 0.3743, 0], ["Ca", "8q", 0.2491, 0.1265, 0.5], ["Pd", "4j", 0, 0.2515, 0.5], ["Au", "2c", 0.5, 0, 0.5], ["Au", "4g", 0.2454, 0, 0]]}}, "values": {"formation_energy_eV_per_atom": -0.612, "energy_above_hull_meV_per_atom": 66, "cohesive_energy_eV_per_atom": 3.32, "band_gap_eV": 0.0, "states_at_fermi_level_per_eV_per_atom": 0.54, "unenhanced_sommerfeld_coefficient_mJ_per_K2_per_mol_of_atoms": 1.28, "density_g_per_cm3": 5.18, "volume_Å3_per_atom": 27.73, "magnetic_order": "none", "formation_energy_with_spin_orbit_eV_per_atom": -0.622, "band_gap_with_spin_orbit_eV": 0.0, "states_at_fermi_level_with_spin_orbit_per_eV_per_atom": 0.45, "dimensions_of_bonding": 3, "is_polar": false, "nearest_neighbours_Å": {"Ca–Pd": 3.06, "Ca–Au": 3.07}, "neighbours": {"Ca1": "2 Au at 3.07 Å, 2 Pd at 3.08 Å and 6 Ca (1 at 3.50, 4 at 3.56 and 1 at 3.60 Å)", "Ca2": "2 Pd at 3.06 Å, 4 Au (2 at 3.08 and 2 at 3.11 Å) and 6 Ca (1 at 3.50, 1 at 3.54 and 4 at 3.58 Å)", "Ca3": "2 Pd at 3.06 and 3.08 Å, 3 Au (2 at 3.09 and 1 at 3.10 Å) and 6 Ca (1 at 3.51, 3 at 3.56 and 2 at 3.58 Å)", "Pd": "8 Ca (4 at 3.06 and 4 at 3.08 Å) and 1 Au at 3.51 Å", "Au1": "8 Ca (4 at 3.08 and 4 at 3.10 Å), 2 Pd at 3.51 Å and 4 Au at 3.59 Å", "Au2": "8 Ca (2 at 3.07, 4 at 3.09 and 2 at 3.11 Å) and 2 Au at 3.59 Å"}, "lowest_mixture_of_other_formulas": [{"formula": "Ca5Pd2Au", "space_group": "I4/mcm", "share_of_atoms": 0.615, "formation_energy_eV_per_atom": -0.635, "structure_is_from": "Alexandria"}, {"formula": "Ca3Au2", "space_group": "R-3", "share_of_atoms": 0.385, "formation_energy_eV_per_atom": -0.747, "structure_is_by_analogy": true}], "energy_above_that_mixture_meV_per_atom": 66}, "notes_on_the_results": {"notes": ["No lower state came from starting with parallel spins."]}, "run_times": {"relaxation_and_ground_state": ["The learned potential PET-MAD, first guess at the structure, which DFT may not use (13 atoms): 14 s on 4 vCPUs (AMD EPYC).", "r²SCAN single point, 4 runs (13 atoms): from 28 s (96 k-points, light settings) to 93 s (32 k-points, spin-polarised) on 4 vCPUs (Intel Xeon), summing to 3.7 min.", "r²SCAN single point (13 atoms, 250 k-points): 8 s on 16 vCPUs (AMD EPYC).", "r²SCAN relaxation (13 atoms, 120 k-points, 4 steps): 9 s on 16 vCPUs (AMD EPYC).", "r²SCAN single point with band energies (13 atoms, 120 k-points, bands at 124 k-points): 52 s on 16 vCPUs (Intel Xeon).", "r²SCAN single point with density of states (13 atoms, 54 k-points, 432-point k-mesh for the density of states): 21 s on 16 vCPUs (Intel Xeon).", "r²SCAN+SOC single point with density of states (13 atoms, 54 k-points, 432-point k-mesh for the density of states): 43 s on 16 vCPUs (Intel Xeon).", "Together these used 51 vCPU-minutes."]}}